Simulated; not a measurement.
{"title": "The residual resistivity of Al3Sc (L12) with Ti on sites of Sc, 5.8 for each 100 of all its sites, which is 23% of its Sc sites", "composition, at.%": {"Sc": 19.2, "Al": 75.0, "Ti": 5.8}, "the perfect crystal": "Al3Sc (L12), Pm-3m (221)", "series": ["The residual resistivity of Al3Sc (L12) with Ti on sites of Sc", "The residual resistivity of Al3Sc (L12) with defects, about 6 for each 100 of all the crystal's sites", "The residual resistivity of aluminides with Ti on sites of the other element, about 6 for each 100 of all the crystal's sites"], "method": "The Kubo–Greenwood formula, summed by our own script on the levels and velocities of plane-wave PAW DFT in VASP 6.6.1, in r²SCAN, PBEsol and LDA, all on structures that PBEsol relaxed at 400 eV on 2×2×2 k-points. Each method has one self-consistent run on each cell, on 8 other inequivalent k-points, at 400 eV, with a Gaussian smearing of 0.1 eV and the PBE PAW datasets Al, Sc_sv and Ti_pv. The runs have no spin, and no moments were tried. A periodic cell conducts perfectly by itself, so each one's conductivity, as a mean over directions, was summed with an added scattering rate η of 0.1 to 0.5 eV (a Lorentzian's half width), and fitted to 1/(ρ + aη) + cη. The result is the cells' mean ρ, and the extrapolation is our own. The atoms are at rest, so it leaves out phonons, as well as grain boundaries, surfaces, spin–orbit coupling and localisation beyond the cell.", "structures found by": "Three supercells of different shapes each had 52 Sc and 156 Al sites. In each, 12 random Sc atoms were replaced by Ti. Each cell was shaken and relaxed on the learned potential PET-MAD, and PBEsol then relaxed its atoms and its cell. The disorder is frozen in, and wasn't annealed. We didn't calculate whether the crystal would hold so much, or would hold it in this form, so a real film may instead have other defects, clusters or a second phase.", "our tests": "We compared about 680 of our results with about 3 defects for each 100 sites, in PBEsol, with the dilute limit by another method and program, which they needn't match exactly. In hosts with ample carriers, about 530 defects with no spin gave a median of 0.99 times that limit, with four fifths between 0.78 and 1.22 times, and all between 0.3 and 2.5. Another 70 weak scatterers, whose limit is under 5 µΩ·cm, gave 0.8 to 2.3 times, and 34 that were run with spin 0.2 to 1.9. In semimetals and other hosts with few carriers, 46 gave 0.1 to 3.3 times. That leaves out the cases that we call unresolved and ten whose guests lay in another place, and no larger amount was compared. The functionals share these errors, so their spread is no bound on them.", "lab check": "This method narrowly passed its lab check on crystals. r²SCAN (or PBEsol, for three with moments) was off by a factor of 1.32 on average, where our limit for passing is 1.35, against the measured residual resistivities of 21 crystals with 2 to 26% of vacancies or solutes. It gave 0.6 to 1.3 times the measured value, but 3.5 times for one nitride whose perfect crystal is unstable. It put in the right order all ten pairs that differ only in amount, and whose measured values differ by over 20%. None had interstitials or exchanged atoms, and none was of NiAl, TiN, Ru, Mo, Rh or Ir.", "doubts": ["Some of these results are doubtful; see the notes after them."], "results": {"r²SCAN": {"the residual resistivity, in µΩ·cm": 9.8, "the same from each cell alone, µΩ·cm": [11.2, 8.0, 10.1], "the same from η of 0.2 to 0.6 eV, µΩ·cm": 12.3, "the same for the perfect crystal, which should give zero, µΩ·cm": 0.2, "states at the Fermi level, per eV and atom": 0.3, "the perfect crystal's states there": 0.29}, "PBEsol": {"the residual resistivity, in µΩ·cm": 9.5, "the same from each cell alone, µΩ·cm": [11.2, 8.0, 9.4], "the same from η of 0.2 to 0.6 eV, µΩ·cm": 12.2, "the same for the perfect crystal, which should give zero, µΩ·cm": 0.3, "states at the Fermi level, per eV and atom": 0.34, "the perfect crystal's states there": 0.31}, "LDA": {"the residual resistivity, in µΩ·cm": 9.4, "the same from each cell alone, µΩ·cm": [11.1, 7.9, 9.3], "the same from η of 0.2 to 0.6 eV, µΩ·cm": 12.2, "the same for the perfect crystal, which should give zero, µΩ·cm": 0.3, "states at the Fermi level, per eV and atom": 0.34, "the perfect crystal's states there": 0.31}}, "the methods' range, as % of their mean": 4, "the resistivity over the number of defects for each 100 of all the sites, µΩ·cm": {"r²SCAN": 1.7, "PBEsol": 1.6, "LDA": 1.6}, "each element's rough share of the states at the Fermi level within the atoms' spheres, in r²SCAN, %": {"Sc": 47, "Al": 26, "Ti": 27}, "the relaxed cells, in PBEsol": {"density, g/cm³": 3.18, "the perfect crystal's density, g/cm³": 3.09, "swelling over the perfect crystal with as many sites, % by volume (unsure by 0.5 points or more)": -2.5, "the largest principal strain of any cell against the perfect crystal, at equal volumes, % (unsure by up to 2 points)": 0.2, "rms move of the atoms from their sites, Å": 0.03, "shortest and typical distance from an atom of the first element to the nearest of the second, Å": {"Ti–Ti": [4.02, 4.05], "Ti–Sc": [4.01, 4.03], "Ti–Al": [2.8, 2.81], "Sc–Sc": [3.99, 4.02], "Sc–Al": [2.83, 2.85], "Al–Al": [2.78, 2.83]}}, "the first cell": {"vectors, Å": [[0.0, 8.092, -12.137], [0.001, 12.134, 8.089], [16.138, 0.001, 0.001]], "atoms, Å": [["Al", 0.01, 10.14, -10.1], ["Al", 2.05, 8.1, -10.14], ["Al", 2.05, 2.0, -0.01], ["Al", 0.02, 6.07, -2.03], ["Al", 2.05, 4.05, -2.05], ["Al", 2.05, 6.05, -4.04], ["Al", 0.02, 6.05, 2.04], ["Al", 2.01, 4.05, 2.04], ["Al", 2.05, 6.09, 0.0], ["Al", 0.02, 10.14, -6.09], ["Al", 2.02, 8.1, -6.06], ["Al", 2.01, 10.14, -8.09], ["Al", 0.01, 10.14, -1.98], ["Al", 2.05, 8.1, -1.99], ["Al", 2.05, 10.15, -4.03], ["Al", 0.0, 10.14, 1.99], ["Al", 2.07, 8.09, 2.02], ["Al", 2.03, 10.11, 0.0], ["Al", 0.01, 10.11, 6.06], ["Al", 2.05, 16.17, -6.1], ["Al", 2.05, 10.09, 4.03], ["Al", 0.02, 14.13, -6.11], ["Al", 2.03, 12.15, -6.08], ["Al", 2.03, 6.07, 4.04], ["Al", 0.0, 14.13, -1.99], ["Al", 2.03, 12.13, -2.01], ["Al", 2.05, 14.12, -4.06], ["Al", 16.13, 14.12, 2.0], ["Al", 2.01, 12.13, 2.0], ["Al", 2.0, 14.13, 0.0], ["Al", 0.01, 2.02, -2.03], ["Al", 2.06, 12.14, 6.09], ["Al", 2.05, 14.18, 4.05], ["Al", 0.01, 18.2, -2.03], ["Al", 2.02, 16.17, -2.03], ["Al", 2.05, 18.23, -4.06], ["Al", 0.01, 6.07, -6.06], ["Al", 2.05, 4.04, -6.04], ["Al", 2.03, 6.07, -8.09], ["Al", 4.04, 10.09, -10.14], ["Al", 6.03, 8.1, -10.14], ["Al", 6.05, 2.03, -0.02], ["Al", 4.06, 6.07, -2.02], ["Al", 6.07, 4.06, -2.04], ["Al", 6.07, 6.04, -4.03], ["Al", 4.04, 6.11, 2.01], ["Al", 6.07, 4.05, 1.99], ["Al", 6.05, 6.07, -0.02], ["Al", 4.04, 10.14, -6.04], ["Al", 6.08, 8.08, -6.03], ["Al", 6.05, 10.11, -8.09], ["Al", 4.04, 10.11, -2.02], ["Al", 6.05, 8.08, -2.02], ["Al", 6.05, 10.11, -4.03], ["Al", 4.03, 10.06, 2.01], ["Al", 6.01, 8.08, 2.01], ["Al", 6.02, 10.08, -0.01], ["Al", 4.03, 10.11, 6.06], ["Al", 6.01, 16.18, -6.1], ["Al", 6.02, 10.09, 4.04], ["Al", 4.02, 14.15, -6.08], ["Al", 6.02, 12.14, -6.04], ["Al", 6.02, 6.09, 4.03], ["Al", 4.03, 14.13, -2.05], ["Al", 6.02, 12.12, -2.04], ["Al", 6.02, 14.13, -4.06], ["Al", 4.04, 14.19, 2.05], ["Al", 6.05, 12.13, 2.03], ["Al", 6.05, 14.16, 0.01], ["Al", 4.05, 2.03, -2.02], ["Al", 6.02, 12.15, 6.08], ["Al", 6.04, 14.21, 4.06], ["Al", 4.04, 18.23, -2.04], ["Al", 6.05, 16.18, -2.02], ["Al", 6.02, 18.23, -4.06], ["Al", 4.05, 6.04, -6.04], ["Al", 6.05, 4.06, -6.01], ["Al", 6.05, 6.07, -8.07], ["Al", 8.05, 10.14, -10.15], ["Al", 10.08, 8.1, -10.12], ["Al", 10.05, 2.05, -0.02], ["Al", 8.05, 6.05, -2.04], ["Al", 10.03, 4.05, -2.03], ["Al", 10.03, 6.07, -4.03], ["Al", 8.05, 6.05, 1.99], ["Al", 10.05, 4.05, 1.99], ["Al", 10.05, 6.04, -0.02], ["Al", 8.06, 10.09, -6.04], ["Al", 10.05, 8.08, -6.03], ["Al", 10.07, 10.11, -8.09], ["Al", 8.05, 10.09, -2.04], ["Al", 10.05, 8.08, -2.04], ["Al", 10.06, 10.09, -4.04], ["Al", 8.07, 10.12, 2.02], ["Al", 10.09, 8.1, 2.02], ["Al", 10.1, 10.14, 0.01], ["Al", 8.06, 10.11, 6.06], ["Al", 10.08, 16.19, -6.08], ["Al", 10.11, 10.14, 4.03], ["Al", 8.05, 14.16, -6.07], ["Al", 10.08, 12.13, -6.07], ["Al", 10.08, 6.06, 4.03], ["Al", 8.07, 14.16, -2.02], ["Al", 10.1, 12.13, -2.0], ["Al", 10.09, 14.16, -4.04], ["Al", 8.07, 14.17, 2.05], ["Al", 10.12, 12.14, 2.03], ["Al", 10.1, 14.13, 0.02], ["Al", 8.05, 2.07, -2.03], ["Al", 10.1, 12.15, 6.04], ["Al", 10.07, 14.16, 4.04], ["Al", 8.06, 18.2, -2.03], ["Al", 10.08, 16.17, -2.02], ["Al", 10.08, 18.2, -4.06], ["Al", 8.06, 6.07, -6.01], ["Al", 10.06, 4.04, -6.03], ["Al", 10.07, 6.07, -8.07], ["Al", 12.1, 10.12, -10.12], ["Al", 14.12, 8.1, -10.11], ["Al", 14.12, 2.03, 0.0], ["Al", 12.08, 6.07, -2.02], ["Al", 14.12, 4.04, -2.03], ["Al", 14.13, 6.08, -4.04], ["Al", 12.1, 6.06, 2.01], ["Al", 14.15, 4.04, 2.04], ["Al", 14.12, 6.06, 0.0], ["Al", 12.1, 10.11, -6.07], ["Al", 14.13, 8.1, -6.06], ["Al", 14.15, 10.14, -8.09], ["Al", 12.11, 10.14, -1.99], ["Al", 14.13, 8.11, -2.01], ["Al", 14.13, 10.12, -4.03], ["Al", 12.11, 10.17, 2.02], ["Al", 14.12, 8.11, 2.02], ["Al", 14.12, 10.16, 0.01], ["Al", 12.1, 10.14, 6.04], ["Al", 14.13, 16.18, -6.08], ["Al", 14.1, 10.15, 4.03], ["Al", 12.11, 14.15, -6.07], ["Al", 14.15, 12.14, -6.1], ["Al", 14.15, 14.14, -8.1], ["Al", 12.11, 14.13, -1.99], ["Al", 14.12, 12.14, -1.97], ["Al", 14.13, 14.15, -4.04], ["Al", 12.1, 14.11, 2.03], ["Al", 14.1, 12.14, 2.0], ["Al", 14.12, 14.11, 0.01], ["Al", 12.09, 2.0, -2.05], ["Al", 14.1, 12.13, 6.04], ["Al", 14.1, 14.12, 4.03], ["Al", 12.1, 18.2, -2.02], ["Al", 14.13, 16.16, -2.02], ["Al", 14.13, 18.2, -4.05], ["Al", 12.08, 6.07, -6.06], ["Al", 14.12, 16.16, 2.02], ["Al", 14.12, 6.07, -8.09], ["Sc", 0.0, 0.01, -0.01], ["Sc", 16.13, 4.03, -4.05], ["Sc", 0.03, 4.05, -0.01], ["Sc", 0.02, 8.09, -8.09], ["Sc", 0.03, 8.12, -4.03], ["Sc", 0.01, 8.09, 0.01], ["Sc", 0.0, 8.11, 4.03], ["Sc", 0.0, 12.14, -4.04], ["Sc", 0.03, 12.13, 4.04], ["Sc", 0.02, 16.16, -4.06], ["Sc", 0.01, 16.17, 0.01], ["Sc", 4.04, 4.06, 0.01], ["Sc", 4.05, 8.1, -8.06], ["Sc", 4.04, 8.09, -4.04], ["Sc", 4.05, 12.13, -8.12], ["Sc", 4.05, 12.14, 0.02], ["Sc", 4.04, 12.14, 4.03], ["Sc", 4.03, 16.17, -4.05], ["Sc", 4.04, 16.17, -0.01], ["Sc", 8.07, 12.14, 8.06], ["Sc", 8.05, 8.09, -8.1], ["Sc", 8.07, 8.1, 0.0], ["Sc", 8.07, 8.09, 4.03], ["Sc", 8.04, 12.14, -8.08], ["Sc", 8.07, 12.14, -4.04], ["Sc", 8.05, 12.12, 0.0], ["Sc", 8.04, 12.14, 4.05], ["Sc", 8.05, 16.18, -4.06], ["Sc", 8.06, 16.18, 0.01], ["Sc", 12.09, 0.01, 0.0], ["Sc", 12.09, 4.05, -4.05], ["Sc", 12.1, 4.04, -0.02], ["Sc", 12.09, 8.1, -8.08], ["Sc", 12.1, 8.1, -4.03], ["Sc", 12.09, 8.09, 0.0], ["Sc", 12.11, 8.09, 4.03], ["Sc", 12.09, 12.13, -8.1], ["Sc", 12.11, 12.13, -4.05], ["Sc", 12.11, 16.17, -4.05], ["Sc", 12.1, 16.17, 0.02], ["Ti", 0.02, 12.14, -8.1], ["Ti", 0.03, 12.13, 0.01], ["Ti", 4.04, 0.01, -0.01], ["Ti", 4.04, 4.05, -4.03], ["Ti", 4.04, 8.08, -0.03], ["Ti", 4.03, 8.08, 4.04], ["Ti", 4.03, 12.13, -4.05], ["Ti", 8.07, 4.03, -4.04], ["Ti", 8.05, 4.05, -0.01], ["Ti", 8.05, 8.09, -4.03], ["Ti", 12.09, 12.14, 0.0], ["Ti", 12.09, 12.15, 4.05]]}, "notes_on_the_results": {"doubts": ["In r²SCAN, PBEsol and LDA a higher range of η moves the value by over 20%."]}, "run_times": ["relaxations with the learned potential PET-MAD, and not DFT, 4 runs (208 atoms): 29 to 47 s each on 4 vCPUs (AMD EPYC, Intel Xeon).", "PBEsol relaxation, in VASP, 4 runs (208 atoms): 578 to 2,308 s each on 32 vCPUs (AMD EPYC).", "r²SCAN single point with optical matrix elements, in VASP, 6 runs (208 atoms): 1,644 to 5,518 s each on 32 vCPUs (AMD EPYC, Intel Xeon).", "PBEsol single point with optical matrix elements, in VASP, 6 runs (208 atoms): 1,026 to 2,054 s each on 32 vCPUs (AMD EPYC, Intel Xeon).", "LDA single point with optical matrix elements, in VASP, 6 runs (208 atoms): 1,299 to 1,919 s each on 32 vCPUs (AMD EPYC, Intel Xeon)."]}